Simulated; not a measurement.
{"formula": "Sc0.2In1.8Ge2O7", "space_group": "C2/m", "property": "random alloy", "of": {"alloy": "(Sc1-xInx)2Ge2O7", "x": 0.9}, "method": {"name": "r²SCAN on a special quasirandom cell of 110 atoms, at 0 K and without the entropy of mixing; the gap is HSE06's without spin–orbit coupling, self-consistent on one k-point, plus what a dense mesh adds in the end members, and with degenerate band edges averaged", "program": "The DFT code, and icet 4.0 for the arrangement", "known_error": "In our tests on crystals other than halides to which it gave 4 to 6 eV, HSE06 missed 14 measured band gaps by 0.4 eV on average, nearly always too narrow, and 28 edges of absorption by as much, either way."}, "notes": ["In our tests two codes' mixing energies differed by up to 1.3 meV per atom, which here would be 0.08 eV in the interaction parameter.", "The cell holds only 2 Sc atoms, so it is a rough stand-in for a random alloy, above all for the bowing.", "The distances are means over each shared site's 6 nearest atoms."], "caution": "Some of these results are doubtful; see the notes after them.", "values": {"band_gap_eV": 4.02, "band_gap_with_spin_orbit_eV": 4.02, "gap_type": null, "valence_top_at": "Γ", "conduction_bottom_at": "Γ", "bowing_at_this_x_eV": 1.08, "end_members_gaps_in_this_structure_eV": {"Sc2Ge2O7": 6.34, "In2Ge2O7": 3.86}, "mixing_energy_meV_per_atom": 0.0, "interaction_parameter_eV_per_shared_site": 0.002, "formation_energy_eV_per_atom": -1.93, "density_g_per_cm3": 5.53, "volume_Å3_per_atom": 12.9, "volume_above_vegards_law_percent": -0.2, "mean_nearest_neighbour_distances_Å": {"Sc–O": 2.12, "In–O": 2.18}}, "structure": {"cell": {"a": 6.681, "b": 8.808, "c": 4.939, "beta": 102.41}, "sites": [[{"Sc": 0.1, "In": 0.9}, "4g", 0, 0.3073, 0], ["Ge", "4i", 0.2335, 0, 0.4073], ["O", "2c", 0, 0, 0.5], ["O", "4i", 0.4082, 0, 0.7275], ["O", "8j", 0.2395, 0.1656, 0.2116]], "relaxed_in": "r²SCAN", "starting_structure": "one between the relaxed Sc2Ge2O7 and In2Ge2O7, both begun in the structure of Sc2Ge2O7, which is a calculated one from the Open Quantum Materials Database"}, "ground_state": {"method": "r²SCAN", "program": "dft", "energy_above_hull_meV_per_atom": 5}, "notes_on_the_results": {"notes": ["The direct and indirect gaps are too close to tell which is the smaller.", "Among measured and predicted phases the hull is of In2Ge2O7 (Fd-3m) and Sc2Ge2O7 (Fd-3m), and lies 5 meV per atom below the end members in this structure, from which the mixing energy is taken.", "The structure is the supercell's average, in Sc2Ge2O7's symmetry, and the atoms lie up to 0.30 Å from its sites. A learned potential took the relaxation's first steps, and DFT finished it.", "The formation energy is relative to tetragonal In, hcp Sc (ferromagnetic in r²SCAN, unlike the real metal; the moments lower that metal by about 40 meV per Sc atom), diamond Ge and O₂ molecules.", "The In₂Ge₂O₇ on the hull lies 4 meV per atom below a measured form, which is in space group C2/m (COD 8100988)."]}, "run_times": {"this_property": ["r²SCAN single point, 2 runs (11 atoms): 6 s (80 k-points, spin-polarised) and 10 s (270 k-points) on 4 vCPUs (AMD EPYC).", "r²SCAN relaxation (11 atoms, 80 k-points, 4 steps): 6 s on 4 vCPUs (AMD EPYC).", "r²SCAN single point with band energies (11 atoms, 80 k-points, bands at 147 k-points): 7 s on 16 vCPUs (AMD EPYC).", "r²SCAN single point with band energies (11 atoms, 80 k-points, bands at 31 k-points): 7 s on 4 vCPUs (AMD EPYC).", "The learned potential PET-MAD, first guess at the structure, which DFT may not use (11 atoms): 13 s on 4 vCPUs (AMD EPYC).", "r²SCAN single point, 5 runs (11 atoms): from 9 s (80 k-points) to 16 s (288 k-points) on 4 vCPUs (AMD EPYC), summing to 58 s.", "r²SCAN relaxation, 3 runs (11 atoms): from 8 s (48 k-points, 2 steps) to 13 s (60 k-points, 7 steps) on 4 vCPUs (AMD EPYC), summing to 30 s.", "r²SCAN relaxation (110 atoms, 2×2×2 k-mesh, 9 steps): 1.8 min on 16 vCPUs (AMD EPYC).", "r²SCAN single point with band energies, 4 runs (11 atoms): from 6 s (10 k-points, bands at 6 k-points) to 16 s (75 k-points, bands at 114 k-points) on 4 vCPUs (AMD EPYC), summing to 35 s.", "r²SCAN single point with band energies (110 atoms, 1 k-point, bands at 7 k-points): 30 s on 16 vCPUs (AMD EPYC).", "The learned potential PET-MAD, relaxations of the shaken end members, with the choice of their supercell (110 atoms): 2.4 min on 4 vCPUs (AMD EPYC).", "HSE06 single point with band energies, 4 runs (11 atoms, bands at 6 k-points): from 11 s (48 k-points) to 16 s (10 k-points) on 16 vCPUs (AMD EPYC), summing to 55 s.", "icet and the learned potential PET-MAD, search for a special quasirandom structure, and its relaxation to start DFT from (110 atoms): 86 s on 4 vCPUs (AMD EPYC).", "r²SCAN+SOC single point with band energies, 2 runs (11 atoms, 10 k-points, bands at 6 k-points): 12 to 13 s each on 4 vCPUs (AMD EPYC).", "HSE06 single point with unfolded bands (110 atoms, 1 k-point, bands at 6 k-points): 43 min on 16 vCPUs (AMD EPYC).", "Together these used 13 vCPU-hours.", "Its runs, timed or not, include those on its pure end members."]}}